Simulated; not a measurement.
{"property": "core-level binding energies and their shifts (XPS)", "surface": "Ru(0001), with a quarter layer of O in hcp hollows (2×2)", "species": "Si2Cl6 (hexachlorodisilane), adsorbed whole. 1 of its Si is bonded to 1 O and 1 Ru of the surface; 3 of its Cl are each bonded to 1 Ru of the surface.", "structure_from": "r²SCAN+rVV10 in our DFT code relaxed it, after a search with a learned potential. It's the lowest structure found in which the adsorbate stays whole, but the search also met a lower product of a reaction. In that functional it lies at -1.96 eV from the clean slab and the free adsorbate.", "series": ["Core levels after adsorption of Si2Cl6 on metals with adsorbed O, changing the metal, with its usual cover of O", "Core levels after adsorption of Si2Cl6 on the metals, nitrides and oxides that meet in selective deposition, changing the surface", "Core levels after adsorption of Si2Cl6 on Ru(0001), changing how the surface is ended"], "slab": "The slab was cut from the bulk crystal, with 4 atomic layers. The lowest 2 are held at the bulk's places. Here its cell has 64 Ru, 4 O, 2 Si and 6 Cl in all, on 1.01 nm², which makes 0.99 of the added species per nm².", "definition": "A binding energy is the energy that takes one electron out of that atom's core shell, with the other electrons relaxed and the nuclei held, as in the main line of an X-ray photoelectron spectrum (XPS). It counts from the Fermi level. For a shift from a gas, the clean face's work function is added. A shift is this line less the other, so that a positive one is a higher binding energy. Its initial-state part is the change in the depth of the shell's Kohn–Sham level without a hole, and its final-state part is the rest, which is negative where the hole is better screened. Satellites, multiplets and vibrations are left out.", "method": "Plane-wave PAW DFT in VASP 6.6.1, in r²SCAN, RPBE and PBEsol, all on that one structure, with a cutoff of 450 eV, real-space projectors, Gaussian smearing of 0.15 eV, a shifted 3×3 mesh, and the Coulomb kernel cut off across the vacuum. The PAW files are Ru, O, Si_GW and Cl_GW. Each energy is the difference of two self-consistent total energies, with and without the hole (ΔSCF). The hole is spherical and has no spin, and the rest of the core is frozen. The runs have no spin. The electron goes to the Fermi level. Our own classical correction, for a charge and its mirror image with the calculated dipole, takes out the repulsion of the hole's periodic images. Charges are Bader's, from critic2, and count the hole's own. They're only a rough guide to a shift, since a hole makes its atom's basin swell, and the border between two atoms of one element moves easily. So a species' gain of Bader electrons overstates what the hole draws from the slab, most of all where its atom is bonded to the surface. A bond here is a distance within about 0.4 Å of the sum of two covalent radii.", "scale": "The calculation gives only differences, so each functional is made to match one measured line of each element, which no shift depends on: Si 2p3/2 at 107.1 eV in SiH4 gas (our estimate from the 107.3 eV that Ozaki et al., 2016 give for Si 2p, which we take for the doublet's centre); Cl 2p3/2 at 207.39 eV in HCl gas (as given by Beach, 1985); Ru 3d5/2 at 280 eV from the Fermi level in ruthenium (as given by the X-Ray Data Booklet); O 1s at 539.9 eV in H2O gas (as given by Ozaki et al., 2016).", "known_errors": "Our lab check was on faces of metals, clean and with atoms or small molecules. r²SCAN missed 19 measured shifts of the substrate's own top atoms by 0.07 eV on average, or 20% of their mean size (RPBE by 0.06 eV and PBEsol by 0.06 eV), and by 0.1 at most, and had the right sign in 15 of the 15 of 0.2 eV or more. It missed 34 binding energies by 0.20 eV on average, or 0.05% (RPBE by 0.26 eV and PBEsol by 0.27 eV), and by 0.7 at most. In a change of those from one species or surface to another it missed by 0.29 eV, or 23% of the changes' mean size. That met our own marks. It had no case like this one, with such a species on this sort of substrate, so these values' errors may be larger. On the molecules by which we chose the PAW files, r²SCAN's shifts differed on average from those of all-electron PySCF, whose whole core relaxes, by 0.18 eV for Si (7%; 6 molecules; 0.11 eV in the final-state part alone), 0.09 eV for Cl (3%; 7 molecules; 0.03 eV in the final-state part alone), 0.34 eV for Ru (5%; 3 molecules; 0.07 eV in the final-state part alone) and 0.03 eV for O (2%; 8 molecules; 0.05 eV in the final-state part alone). In tests on Al, Cu or Ru, a line moved by 0.02 eV on average and 0.07 at most with the holes twice as far apart, at the same coverage (6 holes, in PBEsol); by 0.01 eV on average and 0.02 at most with a finer k-mesh (6 holes, in PBEsol); by 0.04 eV on average and 0.14 at most with a cutoff of 600 eV and exact projectors (6 holes, in r²SCAN). At the top of a tall species the holes' distance moved one by 0.11 eV. No thicker slab of a metal was tested. No shift of a surface species from a free molecule was checked against measurements, and such a one also has the error of the face's vacuum level. The lines are for this coverage, and include the field of the species in the other cells. In three PBEsol tests outside metals, a quarter of the coverage moved a line by 0.14 to 0.37 eV, or 14 to 27% of the species' change to the vacuum level. A line also depends on its structure: bonds 0.02 Å shorter moved one molecule's Hf 4f by 0.22 eV.", "substrate": {"about": "Its own lines are of a hole in a supercell of 96 atoms of the bulk crystal, at the slab's calculated lattice. The scales' crystals have lattices of their own, so even a pure metal's line can differ a little from the one that sets its scale.", "binding_energy_eV": {"Ru 3d5/2": {"r²SCAN": 279.99, "RPBE": 280.0, "PBEsol": 279.99}}, "clean_face's_work_function_eV": {"r²SCAN": 5.21, "RPBE": 5.02, "PBEsol": 5.3}, "work_function_with_the_species_in_r²SCAN_eV": 5.62}, "lines": [{"line": "Si 2p3/2", "atom": "Si1", "which_is": "Si in Si2Cl6, bonded to 3 Cl and Si, and to O and Ru of the surface", "atoms_like_it_with_itself": 1, "bond_lengths_ang": {"Cl": [2.08, 2.39, 2.39], "Si": [2.48], "surface O": [1.78], "surface Ru": [2.49]}, "height_over_the_clean_face's_outermost_heavy_atom_ang": 1.3, "binding_energy_eV": {"r²SCAN": 101.39, "RPBE": 101.33, "PBEsol": 101.33}, "shifts": [{"from": "free Si2Cl6's Si bonded to 3 Cl and Si", "eV": {"r²SCAN": -2.58, "RPBE": -2.6, "PBEsol": -2.42}, "initial-state_part_in_r²SCAN_eV": 0.08, "final-state_part_in_r²SCAN_eV": -2.66}], "in_r²SCAN": {"bader_charge_without_and_with_the_hole_e": [2.12, 1.31], "species'_gain_of_bader_electrons_with_the_hole": 1.06, "correction_for_the_hole's_images_already_included_eV": -0.01}}, {"line": "Cl 2p3/2", "atom": "Cl2", "which_is": "Cl in Si2Cl6, bonded to Si, and to Ru of the surface", "atoms_like_it_with_itself": 2, "bond_lengths_ang": {"Si": [2.39], "surface Ru": [2.41]}, "height_over_the_clean_face's_outermost_heavy_atom_ang": 1.2, "binding_energy_eV": {"r²SCAN": 198.26, "RPBE": 198.32, "PBEsol": 198.36}, "shifts": [{"from": "free Si2Cl6's Cl bonded to Si", "eV": {"r²SCAN": -2.99, "RPBE": -2.99, "PBEsol": -2.76}, "initial-state_part_in_r²SCAN_eV": -0.16, "final-state_part_in_r²SCAN_eV": -2.83}], "in_r²SCAN": {"bader_charge_without_and_with_the_hole_e": [-0.58, -0.03], "species'_gain_of_bader_electrons_with_the_hole": 0.6, "correction_for_the_hole's_images_already_included_eV": -0.02}}, {"line": "Cl 2p3/2", "atom": "Cl3", "which_is": "Cl in Si2Cl6, bonded to Si, and to Ru of the surface", "atoms_like_it_with_itself": 1, "bond_lengths_ang": {"Si": [2.2], "surface Ru": [2.56]}, "height_over_the_clean_face's_outermost_heavy_atom_ang": 1.3, "binding_energy_eV": {"r²SCAN": 199.04, "RPBE": 199.03, "PBEsol": 199.03}, "shifts": [{"from": "free Si2Cl6's Cl bonded to Si", "eV": {"r²SCAN": -2.2, "RPBE": -2.28, "PBEsol": -2.09}, "initial-state_part_in_r²SCAN_eV": 0.39, "final-state_part_in_r²SCAN_eV": -2.59}], "in_r²SCAN": {"bader_charge_without_and_with_the_hole_e": [-0.67, -0.08], "species'_gain_of_bader_electrons_with_the_hole": 0.57, "correction_for_the_hole's_images_already_included_eV": -0.03}}, {"line": "Si 2p3/2", "atom": "Si4", "which_is": "Si in Si2Cl6, bonded to 3 Cl and Si", "atoms_like_it_with_itself": 1, "bond_lengths_ang": {"Cl": [2.04, 2.04, 2.2], "Si": [2.48]}, "height_over_the_clean_face's_outermost_heavy_atom_ang": 2.3, "binding_energy_eV": {"r²SCAN": 101.62, "RPBE": 101.52, "PBEsol": 101.54}, "shifts": [{"from": "free Si2Cl6's Si bonded to 3 Cl and Si", "eV": {"r²SCAN": -2.35, "RPBE": -2.41, "PBEsol": -2.21}, "initial-state_part_in_r²SCAN_eV": -0.08, "final-state_part_in_r²SCAN_eV": -2.27}], "in_r²SCAN": {"bader_charge_without_and_with_the_hole_e": [1.9, 1.28], "species'_gain_of_bader_electrons_with_the_hole": 0.82, "correction_for_the_hole's_images_already_included_eV": -0.04}}, {"line": "Cl 2p3/2", "atom": "Cl5", "which_is": "Cl in Si2Cl6, bonded to Si", "atoms_like_it_with_itself": 3, "bond_lengths_ang": {"Si": [2.04]}, "height_over_the_clean_face's_outermost_heavy_atom_ang": 3.5, "binding_energy_eV": {"r²SCAN": 199.13, "RPBE": 199.14, "PBEsol": 199.11}, "shifts": [{"from": "free Si2Cl6's Cl bonded to Si", "eV": {"r²SCAN": -2.12, "RPBE": -2.17, "PBEsol": -2.01}, "initial-state_part_in_r²SCAN_eV": -0.39, "final-state_part_in_r²SCAN_eV": -1.73}], "in_r²SCAN": {"bader_charge_without_and_with_the_hole_e": [-0.71, -0.03], "species'_gain_of_bader_electrons_with_the_hole": 0.66, "range_of_the_like_atoms'_initial-state_shifts_from_this_one_eV": [-0.31, 0.0], "correction_for_the_hole's_images_already_included_eV": -0.15}}, {"line": "Ru 3d5/2", "atom": "Ru6", "which_is": "surface Ru bonded to O and 9 Ru, and to Si of the species", "atoms_like_it_with_itself": 1, "bond_lengths_ang": {"O": [2.11], "Ru": "2.55 to 2.83", "species Si": [2.49]}, "height_over_the_clean_face's_outermost_heavy_atom_ang": -1.2, "binding_energy_eV": {"r²SCAN": 279.83, "RPBE": 279.85, "PBEsol": 279.84}, "shifts": [{"from": "the substrate's own line", "eV": {"r²SCAN": -0.16, "RPBE": -0.15, "PBEsol": -0.16}, "initial-state_part_in_r²SCAN_eV": -0.19, "final-state_part_in_r²SCAN_eV": 0.03}], "in_r²SCAN": {"bader_charge_without_and_with_the_hole_e": [0.01, -0.29], "correction_for_the_hole's_images_already_included_eV": 0.0}}, {"line": "O 1s", "atom": "O7", "which_is": "surface O bonded to 3 Ru, and to Si of the species", "atoms_like_it_with_itself": 1, "bond_lengths_ang": {"Ru": [2.11, 2.17, 2.17], "species Si": [1.78]}, "height_over_the_clean_face's_outermost_heavy_atom_ang": 0.2, "binding_energy_eV": {"r²SCAN": 530.73, "RPBE": 530.76, "PBEsol": 531.0}, "in_r²SCAN": {"bader_charge_without_and_with_the_hole_e": [-1.22, -0.83], "correction_for_the_hole's_images_already_included_eV": 0.0}}, {"line": "Ru 3d5/2", "atom": "Ru8", "which_is": "surface Ru bonded to 9 Ru, and to Cl of the species", "atoms_like_it_with_itself": 3, "bond_lengths_ang": {"Ru": "2.57 to 2.73", "species Cl": [2.42]}, "height_over_the_clean_face's_outermost_heavy_atom_ang": -1.2, "binding_energy_eV": {"r²SCAN": 279.69, "RPBE": 279.72, "PBEsol": 279.74}, "shifts": [{"from": "the substrate's own line", "eV": {"r²SCAN": -0.31, "RPBE": -0.27, "PBEsol": -0.25}, "initial-state_part_in_r²SCAN_eV": -0.27, "final-state_part_in_r²SCAN_eV": -0.04}], "in_r²SCAN": {"bader_charge_without_and_with_the_hole_e": [0.12, -0.18], "range_of_the_like_atoms'_initial-state_shifts_from_this_one_eV": [-0.1, 0.01], "correction_for_the_hole's_images_already_included_eV": 0.0}}], "agreement_of_the_functionals": {"shifts_whose_sign_they_agree_on": 7, "shifts_whose_sign_they_disagree_on": 0, "their_mean_span": "0.15 eV, or 8% of the shifts' mean size"}, "clean_face's_top_atoms'_binding_energies_in_r²SCAN_eV": ["O bonded to 3 Ru, 0.0 Å deep: 530.12", "Ru bonded to O and 9 Ru, 1.1 Å deep: 280.10", "Ru bonded to 9 Ru, 1.2 Å deep: 279.49", "Ru bonded to 12 Ru, 3.2 Å deep: 280.20"], "structure": {"about": "In Å, with z along the outward normal. The atoms with lines are numbered, and the rest of the species and the slab's nearest atoms follow.", "cell_ang": [[10.788, 0.0, 0.0], [-5.394, 9.343, 0.0], [0.0, 0.0, 22.0]], "atoms": ["Si1 0.00 0.00 0.00", "Cl2 2.39 0.01 -0.09", "Cl3 0.00 4.21 0.06", "Si4 0.00 2.25 1.06", "Cl5 1.65 2.45 2.24", "Ru6 0.00 0.10 -2.49", "O7 0.00 -1.44 -1.04", "Ru8 -2.67 0.01 -2.49", "Cl 0.00 -0.93 1.86", "Cl -2.38 0.00 -0.09", "Cl -1.66 2.46 2.23", "Ru 1.40 -2.35 -2.42", "Ru -1.40 -2.35 -2.43", "Ru 2.67 0.01 -2.49", "Ru -1.33 0.81 -4.54", "Ru 1.33 0.81 -4.54", "Ru -1.28 2.32 -2.46", "Ru 0.00 4.67 -2.46", "Ru -2.70 -1.57 -4.52", "Ru 1.28 2.32 -2.47", "Ru -4.07 0.80 -4.51", "Ru 0.00 -1.55 -4.58", "Ru -3.97 -2.36 -2.42", "Ru -5.40 0.11 -2.42", "Ru -4.13 2.32 -2.43", "O -2.70 3.14 -1.33", "O 2.70 3.14 -1.32", "O -5.39 -1.55 -1.31", "Ru 0.00 -4.64 -2.51"]}, "run_times": ["the ground state of a slab in VASP, in PBEsol and then RPBE and then r²SCAN (76 atoms): 1,707 s on 16 vCPUs (AMD EPYC).", "a core hole of a slab in VASP, in PBEsol and then RPBE and then r²SCAN, 8 runs (76 atoms): 1,454 to 2,457 s each on 16 vCPUs (AMD EPYC, Intel Xeon)."]}